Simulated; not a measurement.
{"step": "CHCHCCHC* → CHCHCCH* + C*", "face": "Rh(100)", "about": "Part of a network of reactions for the thermal atomic layer deposition of Rh on itself. The slab was cut from the crystal at rev-vdW-DF2's lattice (a = 3.811 Å), and is 7.6 Å thick, with its lowest 60% of atoms held. In rev-vdW-DF2 its surface energy is 14% above that of the lowest face that was tried, (111). In rev-vdW-DF2's tests of this slab with Cl, CO and an adatom, a finer k-mesh than the energies' moved an energy of adsorption by up to 0.01 eV (0.6%), a wider cell (where the site was the same) by 0.007 eV (0.4%), and more held layers by 0.02 eV (1.1%), where the percentages are of those energies' mean size.", "method": "Plane-wave PAW DFT in our DFT code. rev-vdW-DF2 made the structures and vibrations, from starts that learned potentials proposed, and r²SCAN+rVV10, optB88-vdW and RPBE are single points on those structures. optB88-vdW is close kin to rev-vdW-DF2, so their agreement shows little, and RPBE has no dispersion, so it binds large fragments too weakly. A star marks what is adsorbed. Each fragment is alone in its cell on a clean face, where a film that grows is crowded and rough. Energies are electronic, with no zero-point energy unless they say so. The slab is Rh80, with its lowest 48 atoms held, in a cell of 1.16 nm² by 25 Å, with a dipole correction. Its k-mesh is 2×2 shifted for structures and 3×3 for energies, which are extrapolated from a Gaussian smearing of 0.2 eV. Each energy had a search for lower electronic states. rev-vdW-DF2's also tested for a magnet, and the other methods have spin only where it found one. Wavenumbers are with the slab held still, so by the reduced mass the stretch of a bond to one of its atoms is too low, by up to about half where that atom is much the lighter. Reactants and products are each at their lowest found, and apart, from runs that aren't among those timed here. Atoms count as bonded within 1.22 times the sum of their covalent radii plus 0.1 Å, and hollows of different stacking aren't told apart.", "search": "The learned potential PET-MAD began 18 scans and 40 guesses with the bonds half made, and refined the lowest, which it also tried at 24 other places. Another learned potential climbed from 32 copies of the lowest tops. DFT tried 4 of the lowest paths, and a lower one may exist. Moves between sites and conformers are taken to be faster than the step. One calculator jumped between all these structures, which is the likely cause of any warning on its trajectory's energy.", "known_errors": ["Against 15 barriers of small molecules on Ru, Rh, Ir and NiAl, derived from measurements (three are those of functionals that match molecular beams, one of them RPBE), the mean absolute error was 0.41 eV (46% of the mean size) in rev-vdW-DF2, 0.50 (55%) in r²SCAN+rVV10, 0.35 (39%) in optB88-vdW and 0.16 (18%) in RPBE. On average rev-vdW-DF2 put the 7 from the gas 0.56 eV (77%) too low, the 5 splittings on the surface 0.29 eV (31%) too low and the 3 recombinations 0.28 eV (22%) too high. In rev-vdW-DF2, 29 differences between them of over 0.2 eV (0.87 on average) were 58% off, and 86% had the right sign. So rev-vdW-DF2 missed our pass mark (0.2 eV and 25%, with differences under 50% off and 85% right in sign). RPBE met it. Trends between faces are barely tested. No measured case had a halogen, a precursor or a large ligand, or was on Mo or a silicide.", "A random 162 steps were searched again on PET-MAD alone, about three times as hard and from another seed. In rev-vdW-DF2 its top was over 0.1 eV lower (about 14% of a typical barrier) in 24, and that much higher in 11. Only 10 of the lower ones were converged saddles that lead to the products, and those were at most 0.5 eV lower.", "As a test of the program alone, VASP made r²SCAN+rVV10 single points on the same structures for 1099 steps of smaller fragments without spin. Its barriers differed from our DFT code's by a mean 0.004 eV (0.6% of their mean size), and by at most 0.03."], "outcome": "The top is a saddle that was converged on DFT's forces, with a negative curvature along its mode. DFT relaxations from its two sides gave the structures before and after it. Those could stop at 0.05 eV/Å, so either may be a shelf and no true minimum.", "top_above_the_reactants_eV": {"rev-vdW-DF2": 1.01, "r²SCAN+rVV10": 1.03, "optB88-vdW": 1.14, "RPBE": 1.06, "range": "0.13 eV, 12% of their mean size (0.13 eV without RPBE)"}, "reaction_energy_eV": {"rev-vdW-DF2": -0.91, "r²SCAN+rVV10": -1.01, "optB88-vdW": -0.81, "RPBE": -0.82, "range": "0.20 eV, 23% of their mean size (0.20 eV without RPBE)", "signs": "agree"}, "rates": {"about": "By transition-state theory, at kT/h over the highest in free energy of the top and the two sides, with no tunnelling, diffusion or count of equivalent paths. Where two fragments meet, a constant is per site, and is to be multiplied by both coverages. The adsorbate's atoms vibrate harmonically on a rigid slab, with imaginary modes and those under 50 cm⁻¹ raised to that, which understates the entropy of what is loosely bound.", "°C": [200, 300, 400], "forward": {"rev-vdW-DF2_zero_point_change_to_the_top_eV": -0.12, "rev-vdW-DF2_prefactor_over_the_top_at_300_°C_per_s": "8.9e+12", "log10_rate_constant_per_s": {"rev-vdW-DF2": [3.4, 5.1, 6.4], "r²SCAN+rVV10": [3.2, 4.9, 6.2], "optB88-vdW": [1.9, 3.9, 5.3], "RPBE": [2.8, 4.6, 5.9], "range": [1.5, 1.2, 1.1], "range_without_RPBE": [1.5, 1.2, 1.1]}}, "backward": {"rev-vdW-DF2_zero_point_change_to_the_top_eV": -0.04, "rev-vdW-DF2_prefactor_over_the_top_at_300_°C_per_s": "1.0e+13", "log10_rate_constant_per_s": {"rev-vdW-DF2": [-7.0, -3.5, -1.0], "r²SCAN+rVV10": [-8.3, -4.5, -1.9], "optB88-vdW": [-7.4, -3.8, -1.2], "RPBE": [-6.7, -3.2, -0.8], "range": [1.6, 1.3, 1.1], "range_without_RPBE": [1.3, 1.0, 0.9]}}}, "in_rev-vdW-DF2": {"apart": {"CHCHCCHC*": "C to 3 Rh; C to 1 Rh (×2); C to 2 Rh (×2)", "CHCHCCH*": "C to 2 Rh (×3); C to 1 Rh", "C*": "C to 5 Rh"}, "along_the_path": {"before": {"eV_against_the_top_on_the_structures_mesh": 0.0, "parting_C1–C2_Å": 1.55, "bonded": "C to 4 Rh; C to 2 Rh (×3); C to 1 Rh"}, "top": {"eV_against_the_top_on_the_structures_mesh": 0.0, "parting_C1–C2_Å": 1.64, "bonded": "C to 4 Rh; C to 2 Rh (×3); C to 1 Rh"}, "after": {"eV_against_the_top_on_the_structures_mesh": -1.56, "parting_C1–C2_Å": 2.78, "bonded": "C to 5 Rh; C to 2 Rh (×3); C to 1 Rh"}}, "at_the_top": {"bonds_to_the_slab_Å": {"C1–Rh(s)": [1.96, 1.97, 2.19, 2.26], "C2–Rh(s)": [2.16, 2.23], "C4–Rh(s)": [2.02, 2.12], "C5–Rh(s)": [2.18], "C7–Rh(s)": [2.1, 2.16]}, "own_bonds_Å": {"C1–C2": 1.64, "C2–H3": 1.1, "C2–C4": 1.48, "C4–C5": 1.46, "C5–H6": 1.1, "C5–C7": 1.48, "C7–H8": 1.11}, "bader_charge_e": -0.93, "bader_charges_e": {"C1": -0.41, "C2": -0.17, "H3": 0.08, "C4": -0.2, "C5": -0.07, "H6": 0.05, "C7": -0.27, "H8": 0.05}, "work_function_eV": {"clean": 5.37, "with_it": 4.86}, "d_band_centre_of_the_bonded_atoms_when_clean_eV": -1.69, "largest_move_of_a_slab_atom_Å": 0.21, "wavenumbers_cm-1": "136i 161 262 269 344 368 390 435 468 500 534 636 649 782 834 892 1010 1097 1120 1166 1279 2876 2961 3005", "structure_Å": "C1 0.00 0.00 0.81; C2 0.03 1.40 1.66; H3 0.09 1.19 2.74; C4 -0.09 2.83 1.28; C5 0.35 4.04 1.94; H6 0.90 3.96 2.90; C7 0.02 5.41 1.51; H8 0.15 6.14 2.34; Rh(s) 1.31 -1.60 0.09; Rh(s) 1.49 1.08 0.10; Rh(s) -1.35 -1.65 0.08; Rh(s) -1.51 1.02 0.10; Rh(s) 1.41 3.72 0.06; Rh(s) -1.43 3.63 -0.01; Rh(s) 1.32 6.40 0.09; Rh(s) -1.31 6.29 0.15"}}, "run_times": ["a search for a fragment's poses with the learned potential PET-MAD (88 atoms): 878 s on 16 vCPUs (AMD EPYC).", "a search for a step's saddles with the learned potential PET-MAD (88 atoms): 2,098 s on 16 vCPUs (Intel Xeon).", "rev-vdW-DF2 search for a saddle and its ends in our DFT code, with the learned potential PET-MAD choosing the steps, 2 runs (88 atoms): 1,584 to 1,835 s each on 16 vCPUs (Intel Xeon).", "rev-vdW-DF2 relaxation of a slab in our DFT code (80 atoms): 67 s on 16 vCPUs (Intel Xeon).", "rev-vdW-DF2 single point on a slab in our DFT code, with a search for lower electronic states, 3 runs (80 to 88 atoms): 36 to 509 s each on 16 vCPUs (AMD EPYC, Intel Xeon).", "r²SCAN+rVV10 single point on a slab in our DFT code, with a search for lower electronic states, 2 runs (80 to 88 atoms): 157 to 229 s each on 16 vCPUs (AMD EPYC).", "optB88-vdW single point on a slab in our DFT code, with a search for lower electronic states, 2 runs (80 to 88 atoms): 113 to 129 s each on 16 vCPUs (Intel Xeon).", "RPBE single point on a slab in our DFT code, with a search for lower electronic states, 2 runs (80 to 88 atoms): 78 to 153 s each on 16 vCPUs (AMD EPYC, Intel Xeon).", "searches for saddles and their ends with a learned potential, and not DFT (88 atoms): 19 s on one shared H100.", "rev-vdW-DF2 force constants of an adsorbate by finite differences in our DFT code, 2 runs (88 atoms): 556 to 1,035 s each on 16 vCPUs (AMD EPYC, Intel Xeon)."]}